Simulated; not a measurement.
{"formula": "KInAs", "space_group": "C2/m", "property": "Bader charges", "method": {"name": "r²SCAN+rVV10, with Bader's analysis of the density", "program": "our DFT code", "known_error": "In our tests on over 100 crystals, our DFT code's and VASP's mean charges of an element differed by 0.01 e in the median, and by about 0.3 e at most, in perchlorates, where our DFT code's match a calculation with all the electrons."}, "notes": ["A Bader charge is not an oxidation state: in a salt it's usually smaller, and in an alloy it also counts how the atoms share the space.", "Our own script averages the atoms' charges, and gives any maximum of the density on a bond between two like atoms of a non-metal or metalloid to those atoms."], "caution": "The crystal's structure or ground state is in some doubt; see the notes after the results.", "structure": {"cell": {"a": 11.109, "b": 4.319, "c": 7.769, "beta": 100.84}, "sites": [["K", "4i", 0.1195, 0, 0.3295], ["In", "4i", 0.3794, 0, 0.0493], ["As", "4i", 0.181, 0, 0.7727]], "relaxed_in": "r²SCAN+rVV10", "starting_structure": "a calculated one from the Alexandria database"}, "values": {"mean_charges_e": {"K": 0.77, "In": 0.42, "As": -1.19}, "mean_basin_volumes_Å3": {"K": 23.1, "In": 27.0, "As": 40.1}}, "ground_state": {"method": "r²SCAN+rVV10", "program": "our DFT code", "energy_above_hull_meV_per_atom": 0, "magnetic_order": "none"}, "notes_on_the_results": {"notes": ["The remaining notes are on the crystal's structure and ground state.", "At its size, the gap in r²SCAN+rVV10 is typically 20 to 40% too narrow, by our tests, and can be under half the real one."]}, "run_times": {"this_property": ["Our DFT code, r²SCAN+rVV10 single point with Bader charges (6 atoms, 200 k-points): 27 s on 4 vCPUs (Intel Xeon)."]}}